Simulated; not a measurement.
{"formula": "Ag2HfF7", "space_group": "C2/c", "property": "orbital make-up of the electronic states", "method": {"name": "r²SCAN, with Löwdin's projections of the states", "program": "our DFT code", "known_error": "In our tests on 61 crystals, our DFT code and VASP agreed within 0.05 eV on a centre and 1 point on a share nine times in ten, but another choice of orbitals often changes a share by 10 to 60% of itself, and typically moves a centre by 0.1 eV, or by 0.3 for an early metal's d and 0.7 for a metal's p."}, "notes": ["Our DFT code projects the states on free atoms' orbitals, made orthogonal by Löwdin's method, and our own script averages over energy, so counts and shares are approximate.", "A shell's centre is the mean energy of the middle 80% of its filled states, over all its element's atoms, and its marks are the means around their 10% and 90% points. Its count includes its share of the bonds, so a formally empty shell has one too.", "What a shell has below the lowest energy that is counted, as in the 2s bands of N, O and F, is left out, so its count can be short.", "Energies are from the valence-band top, and states are counted down to −12 eV. A shell may have gaps between its marks, so its centre is a mean and needn't be a level. Weight in a distant band can pull a mark far out, and the centre too.", "The shares of the highest filled and the lowest empty state are means over any states that are degenerate with them. Those within 0.3 eV can differ, since a flatter band nearby can outweigh that state.", "The rest of the states lies in shells that aren't named, such as most elements' outer s, or in no orbital, as between the atoms. Most metals' empty p shells aren't projected on, so their neighbours' counts and shares take in part of that weight.", "These states are calculated without spin–orbit coupling, which would split Hf 5d.", "The remaining notes are on the crystal's structure and ground state.", "r²SCAN can choose the wrong magnetic order, or give one to a crystal that really has none."], "caution": "The crystal's structure or ground state is in some doubt; see the notes after the results.", "values": {"filled_shells": {"Ag 4d": {"electrons_per_atom": 9.6, "centre_eV": -1.56, "lower_mark_eV": -3.9, "upper_mark_eV": -0.6}, "Hf 5d": {"electrons_per_atom": 1.4, "centre_eV": -4.78, "lower_mark_eV": -5.7, "upper_mark_eV": -2.5}, "F 2p": {"electrons_per_atom": 5.6, "centre_eV": -3.6, "lower_mark_eV": -5.5, "upper_mark_eV": -1.6}}, "shares_within_0.3_eV_of_the_valence_band_top_percent": {"Ag 4d": 72, "F 2p": 25, "Hf 5d": 1, "the rest": 2}, "shares_within_0.3_eV_of_the_conduction_band_bottom_percent": {"Ag 4d": 65, "F 2p": 30, "Hf 5d": 1, "the rest": 4}, "shares_of_the_highest_filled_state_percent": {"Ag 4d": 70, "F 2p": 27, "the rest": 2}, "shares_of_the_lowest_empty_state_percent": {"Ag 4d": 70, "F 2p": 25, "Hf 5d": 2, "the rest": 3}, "other_spins_edge_below_the_valence_band_top_eV": 0.16, "other_spins_edge_above_the_conduction_band_bottom_eV": 3.45, "top_and_bottom_have_opposite_spins": false}, "structure": {"cell": {"a": 11.885, "b": 6.285, "c": 7.378, "beta": 120.18}, "sites": [["Ag", "8f", 0.1643, -0.0049, 0.2274], ["Hf", "4e", 0, 0.5054, 0.25], ["F", "4e", 0, 0.884, 0.25], ["F", "8f", 0.0753, 0.3588, 0.054], ["F", "8f", 0.1214, 0.2628, 0.4203], ["F", "8f", 0.1837, 0.3696, 0.8267]], "relaxed_in": "r²SCAN", "starting_structure": "a calculated one from the Alexandria database"}, "ground_state": {"method": "r²SCAN", "program": "our DFT code", "energy_above_hull_meV_per_atom": 18, "magnetic_order": "ferromagnetic", "kind_of_order_is_decided_in_this_method": false}, "notes_on_the_results": {"notes": ["The remaining notes are on the crystal's structure and ground state.", "The crystal's relaxation moved far from the starting structure.", "The magnetic order is undecided, since the lowest states are too close to rank with confidence.", "The gap depends on the order: in r²SCAN and on the same k-points, another state, with opposed spins and no net moment, has a gap that is 0.12 eV wider.", "Without a U, the gap in r²SCAN of a compound with moments on an open d shell can be several times too narrow."]}, "run_times": {"this_property": ["Our DFT code, r²SCAN single point with density of states (20 atoms, 180 k-points, 1,089-point k-mesh for the density of states, spin-polarised): 1.8 min on 16 vCPUs (AMD EPYC)."]}}